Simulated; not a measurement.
{"material": "amorphous Al₇₆Hf₁₅Si₉ oxide", "family": "amorphous high-κ oxides", "design": {"base": "Al", "second": "Hf", "second_percent": 15, "third": "Si", "third_percent": 9, "fourth": null, "fourth_percent": 0, "nitrogen": 0}, "nominal_atomic_percent": {"Al": 29.01, "Hf": 5.73, "O": 61.83, "Si": 3.44}, "method": "The learned potential PET-MAD-S 1.6 cooled 6 melts of about 99 atoms (starting temperature 3000 to 3500 K) at 67 to 78 K/ps, with its pressure corrected to DFT's, to 45% of their starting temperature, and then to 300 K in a few ps. r²SCAN+rVV10 then relaxed each glass's atoms and volume at 0 K. Springs kept the hot anions from pairing. So fast a quench leaves more disorder than a real glass has, and the composition may really crystallise or unmix. VASP then calculated the cells in r²SCAN+rVV10 at one k-point, without spin. A cell counts as relaxed if no force is over 0.15 eV/Å. A learned potential proposes how the ions follow a strain or a field, and directions in which it slides are pinned. That can leave one cell's modulus a fifth too high. The moduli are Voigt's averages, an upper bound. Neighbours are counted within 1.32 times the cation's usual distance to its three nearest anions, and their means are over the cations. The mean bond length averages each kind of bond's median. The formation energy is from the elements' crystals and molecules, whose runs had their own cutoff and k-meshes, with no correction. The electrons' responses are plain r²SCAN's. The spectrum is of independent electrons on a finer mesh, with the empty bands raised by HSE06's shift. Tauc's line is fitted where α is 30,000 to 200,000 per cm, and no gap is given where it ends well below the cells' lowest transitions. The index is at 633 nm, from ε∞ in a finite field, with that spectrum's dispersion.", "check_against_measurements": {"summary": "Against measurements on dense films and bulk glasses of oxides and oxynitrides, this method's mean error, and its root-mean-square error in a change, were: density 1% low and 5% (45 cases); Young's modulus 18% low and 21% (29 cases); index 1% high and 3% (34 cases); dielectric constant κ 3% low and 37% (76 cases); Tauc gap 13% low and 23% (31 cases, and 1 with no value). Over amorphous materials of all sorts, they were 1% high and 2% for 50 bond lengths, and 1% high and 13% for 53 coordination numbers. No formation energy or thermal conductivity was compared.", "properties": {"density": {"bar": "met", "least_change_taken_as_resolved": "12%"}, "Young's modulus": {"bar": "missed, with an error in a change of 21% (23% among films), against a bar of 11% and 64% for predicting no change", "least_change_taken_as_resolved": "26%"}, "refractive index": {"bar": "missed, with an error in a change of 4.1% among films, against a bar of 3.5% and 19% for predicting no change", "least_change_taken_as_resolved": "7%"}, "dielectric constant κ": {"bar": "missed, with an error in a change of 37% (45% among films), against a bar of 15% and 90% for predicting no change", "least_change_taken_as_resolved": "57%"}, "Tauc gap": {"bar": "missed, with an error in a change of 23%, against a bar of 9% and 39% for predicting no change", "least_change_taken_as_resolved": "26%"}, "mean bond length": {"bar": "missed, with an error in a change of 2.7% among films, against a bar of 2% and 22% for predicting no change", "least_change_taken_as_resolved": "4%"}, "mean coordination number": {"bar": "missed, with an error in a change of 13% (15% among films), against a bar of 10% and 69% for predicting no change", "least_change_taken_as_resolved": "17%"}}}, "density_g_per_cm3": {"mean": 4.302, "standard_error": 0.062, "cells": 6}, "youngs_modulus_gpa": {"mean": 150.406, "standard_error": 7.798, "cells": 6}, "refractive_index": {"mean": 1.741, "standard_error": 0.009, "cells": 4}, "static_dielectric_constant": {"mean": 10.027, "standard_error": 0.268, "cells": 4}, "tauc_gap_ev": {"mean": 5.922, "standard_error": 0.079, "cells": 4}, "mean_coordination": {"mean": 4.832, "standard_error": 0.032, "cells": 6}, "mean_bond_length_angstrom": {"mean": 1.86, "standard_error": 0.004, "cells": 6}, "formation_energy_ev_per_atom": {"mean": -3.267, "standard_error": 0.01, "cells": 6}, "reuss_lower_bound_on_youngs_modulus_gpa": 137.866, "neighbours": {"Al": {"O": {"number": 4.64, "median_distance_angstrom": 1.814}}, "Hf": {"O": {"number": 6.294, "median_distance_angstrom": 2.116}}, "O": {"Al": {"number": 2.18, "median_distance_angstrom": 1.814}, "Hf": {"number": 0.585, "median_distance_angstrom": 2.116}, "Si": {"number": 0.219, "median_distance_angstrom": 1.634}}, "Si": {"O": {"number": 4.0, "median_distance_angstrom": 1.634}}}, "spectrum": {"note": "Near and below the gap it includes the defect states that so fast a quench leaves.", "photon_energy_ev": [4.9, 5.4, 5.9, 6.4, 6.9, 7.4, 7.9, 8.4, 8.9], "epsilon_2": [0.003, 0.006, 0.041, 0.151, 0.431, 0.898, 1.469, 1.76, 1.953]}, "notes_on_the_results": {"remarks": ["HSE06's highest filled and lowest empty levels at Γ, which may be a defect's, lie 5.40, 4.82, 5.39, 5.61 eV apart in the cells. It puts the six levels on each side of the gap 1.19 eV further apart, on average, than r²SCAN does.", "Tauc's line is fitted to the cells' mean r²SCAN spectrum of independent electrons, raised by that much, where α is 30,000 to 200,000 cm⁻¹. α first reaches 10,000 cm⁻¹ at 6.00 eV and 100,000 cm⁻¹ at 7.10 eV.", "The cells' own indices are 1.728, 1.723, 1.757, 1.756, and those cells' mean density is 4.336 g/cm³."]}, "run_times": ["melt and quench on the learned potential PET-MAD-S 1.6 (with VASP's single points, to correct its pressure), 6 runs (97 to 102 atoms): 5,295 to 8,649 s each on 4 vCPUs (AMD EPYC).", "r²SCAN+rVV10 relaxation in VASP, 6 runs (97 to 102 atoms): 232 to 544 s each on 16 vCPUs (AMD EPYC, Intel Xeon).", "r²SCAN response to a field in VASP, 4 runs (97 to 102 atoms): 439 to 1,080 s each on 16 vCPUs (AMD EPYC, Intel Xeon).", "r²SCAN+rVV10 force constants in VASP, 4 runs (97 to 102 atoms): 426 to 773 s each on 16 vCPUs (AMD EPYC).", "r²SCAN+rVV10 elastic constants in VASP, 6 runs (97 to 102 atoms): 624 to 1,234 s each on 16 vCPUs (AMD EPYC).", "HSE06 levels in VASP, 4 runs (97 to 102 atoms): 74 to 147 s each on 16 vCPUs (AMD EPYC, Intel Xeon).", "r²SCAN optical spectrum in VASP, 4 runs (97 to 102 atoms): 522 to 687 s each on 16 vCPUs (AMD EPYC)."]}